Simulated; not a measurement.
{"formula": "Ti4Ir2Pd3", "space_group": "C2/m", "property": "Mössbauer parameters", "of": {"nucleus": "193Ir"}, "method": {"name": "r²SCAN", "program": "dft", "known_error": "These runs use the DFT code's usual PAW data, as the ground state did."}, "notes": ["The hyperfine field rests on the calculated magnetic order, leaves out its orbital and dipolar parts, which can be as large, and isn't given as a value. It has hardly been tested at this nucleus, and may be several times off.", "Spin–orbit coupling is left out, which can move the gradients at and beside Ir. In our tests it moved some heavy elements' by next to nothing, and Bi's in Bi₂Se₃ by over half.", "The gradients are those of the magnetic state, whose order, uneven filling of the orbitals or slight distortion can give a site a gradient or an asymmetry that the structure's symmetry forbids."], "caution": "The crystal's structure or ground state is in some doubt; see the notes after the results.", "structure": {"cell": {"a": 8.209, "b": 4.068, "c": 8.305, "beta": 99.87}, "sites": [["Ti", "4i", 0.0257, 0, 0.3382], ["Ti", "4i", 0.3384, 0, 0.1158], ["Ir", "4i", 0.3202, 0, 0.7928], ["Pd", "2a", 0, 0, 0], ["Pd", "4i", 0.3375, 0, 0.4384]], "relaxed_in": "r²SCAN", "starting_structure": "a calculated one from the Alexandria database"}, "values": {"sites": {"Ir": {"isomer_shift_mm_per_s": 1.65, "quadrupole_splitting_mm_per_s": -1.63, "Vzz_1e21_V_per_m2": -9.92, "asymmetry": 0.64, "Vzz_axis": "at 85° to its shortest bond (to Ti)", "contact_hyperfine_field_T": null}}}, "ground_state": {"method": "r²SCAN", "program": "dft", "energy_above_hull_meV_per_atom": 75, "magnetic_order": "ferromagnetic", "kind_of_order_is_decided_in_this_method": false}, "notes_on_the_results": {"notes": ["The parameters are for atoms at rest. Velocities are for the γ ray of 73 keV. The splitting has the sign of eQVzz, for the ground level's tabulated quadrupole moment Q of +751 mb (Stone, IAEA, INDC(NDS)-0833, 2021).", "At Ir the calculation gives a contact hyperfine field of −6.5 T, counted as positive along the crystal's net spin moment.", "By Löwdin's projections in the DFT code, Ir's d orbitals hold 8.03 electrons, and dxy + dx²−y² − (dxz + dyz)/2 − dz² is −0.01, with z along the axis of Vzz. These counts move charge from anions to cations, so they compare only between sites with like neighbours, and to about 0.03 electron. A positive imbalance makes Vzz more positive, but uneven p orbitals, which aren't counted, often outweigh it.", "The isomer shift is against Ir metal, from the density at the nucleus by a straight line that is fitted to the measured shifts of 7 sites. So few sites make the known error itself unsure, and five of them are complex ions, which we calculated in salts of our own choice.", "The remaining notes are on the crystal's structure and ground state.", "The magnetic order is undecided, since the lowest states are too close to rank with confidence. DFT often gives a metal weak moments that the real one lacks, so this one's may not be real."]}, "run_times": {"this_property": ["r²SCAN single point with electric field gradients (9 atoms, 3,000 k-points, spin-polarised): 3.1 min on 16 vCPUs (Intel Xeon).", "r²SCAN single point with electric field gradients on a coarser k-mesh as a check (9 atoms, 1,440 k-points, spin-polarised): 3.0 min on 16 vCPUs (Intel Xeon).", "r²SCAN single point (9 atoms, 768 k-points, spin-polarised): 50 s on 16 vCPUs (AMD EPYC).", "Together these used 1.8 vCPU-hours."]}}